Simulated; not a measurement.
{"title": "The residual resistivity of TiN (rock salt) with Mo on sites of Ti, 12.0 for each 100 of all its sites, which is 24% of its Ti sites", "composition, at.%": {"Ti": 38.0, "N": 50.0, "Mo": 12.0}, "the perfect crystal": "TiN (rock salt), Fm-3m (225)", "series": ["The residual resistivity of TiN (rock salt) with Mo on sites of Ti", "The residual resistivity of TiN (rock salt) with defects, about 12 for each 100 of all the crystal's sites", "The residual resistivity of nitrides with Mo on sites of the other element, about 12 for each 100 of all the crystal's sites"], "method": "The Kubo–Greenwood formula, summed by our own script on the levels and velocities of plane-wave PAW DFT in VASP 6.6.1, in r²SCAN, PBEsol and LDA, all on structures that PBEsol relaxed at 520 eV on 2×2×2 k-points. Each method has one self-consistent run on each cell, on 8 other inequivalent k-points, at 400 eV, with a Gaussian smearing of 0.1 eV and the PBE PAW datasets N, Ti_pv and Mo. The runs have no spin, and no moments were tried. A periodic cell conducts perfectly by itself, so each one's conductivity, as a mean over directions, was summed with an added scattering rate η of 0.1 to 0.5 eV (a Lorentzian's half width), and fitted to 1/(ρ + aη) + cη. The result is the cells' mean ρ, and the extrapolation is our own. The atoms are at rest, so it leaves out phonons, as well as grain boundaries, surfaces, spin–orbit coupling and localisation beyond the cell.", "structures found by": "Three supercells of different shapes each had 104 Ti and 104 N sites. In each, 25 random Ti atoms were replaced by Mo. Each cell was shaken and relaxed on the learned potential PET-MAD, and PBEsol then relaxed its atoms and its cell. The disorder is frozen in, and wasn't annealed. We didn't calculate whether the crystal would hold so much, or would hold it in this form, so a real film may instead have other defects, clusters or a second phase.", "our tests": "We compared about 680 of our results with about 3 defects for each 100 sites, in PBEsol, with the dilute limit by another method and program, which they needn't match exactly. In hosts with ample carriers, about 530 defects with no spin gave a median of 0.99 times that limit, with four fifths between 0.78 and 1.22 times, and all between 0.3 and 2.5. Another 70 weak scatterers, whose limit is under 5 µΩ·cm, gave 0.8 to 2.3 times, and 34 that were run with spin 0.2 to 1.9. In semimetals and other hosts with few carriers, 46 gave 0.1 to 3.3 times. That leaves out the cases that we call unresolved and ten whose guests lay in another place, and no larger amount was compared. The functionals share these errors, so their spread is no bound on them.", "lab check": "This method narrowly passed its lab check on crystals. r²SCAN (or PBEsol, for three with moments) was off by a factor of 1.32 on average, where our limit for passing is 1.35, against the measured residual resistivities of 21 crystals with 2 to 26% of vacancies or solutes. It gave 0.6 to 1.3 times the measured value, but 3.5 times for one nitride whose perfect crystal is unstable. It put in the right order all ten pairs that differ only in amount, and whose measured values differ by over 20%. None had interstitials or exchanged atoms, and none was of NiAl, TiN, Ru, Mo, Rh or Ir.", "results": {"r²SCAN": {"the residual resistivity, in µΩ·cm": 120, "the same from each cell alone, µΩ·cm": [127, 123, 111], "the same from η of 0.2 to 0.6 eV, µΩ·cm": 123, "the same for the perfect crystal, which should give zero, µΩ·cm": 0.2, "states at the Fermi level, per eV and atom": 0.34, "the perfect crystal's states there": 0.41}, "PBEsol": {"the residual resistivity, in µΩ·cm": 104, "the same from each cell alone, µΩ·cm": [109, 108, 93.5], "the same from η of 0.2 to 0.6 eV, µΩ·cm": 106, "the same for the perfect crystal, which should give zero, µΩ·cm": 0.2, "states at the Fermi level, per eV and atom": 0.36, "the perfect crystal's states there": 0.42}, "LDA": {"the residual resistivity, in µΩ·cm": 102, "the same from each cell alone, µΩ·cm": [107, 106, 92.4], "the same from η of 0.2 to 0.6 eV, µΩ·cm": 105, "the same for the perfect crystal, which should give zero, µΩ·cm": 0.2, "states at the Fermi level, per eV and atom": 0.36, "the perfect crystal's states there": 0.42}}, "the methods' range, as % of their mean": 17, "the resistivity over the number of defects for each 100 of all the sites, µΩ·cm": {"r²SCAN": 10, "PBEsol": 8.7, "LDA": 8.5}, "each element's rough share of the states at the Fermi level within the atoms' spheres, in r²SCAN, %": {"Ti": 66, "N": 11, "Mo": 23}, "the relaxed cells, in PBEsol": {"density, g/cm³": 6.43, "the perfect crystal's density, g/cm³": 5.51, "swelling over the perfect crystal with as many sites, % by volume (unsure by 0.5 points or more)": 1.6, "the largest principal strain of any cell against the perfect crystal, at equal volumes, % (unsure by up to 2 points)": 0.3, "rms move of the atoms from their sites, Å": 0.1, "shortest and typical distance from an atom of the first element to the nearest of the second, Å": {"Mo–Mo": [2.6, 2.74], "Mo–Ti": [2.7, 2.8], "Mo–N": [2.07, 2.11], "Ti–Ti": [2.84, 2.93], "Ti–N": [1.98, 2.06], "N–N": [2.77, 2.9]}}, "the first cell": {"vectors, Å": [[6.375, -8.479, 6.371], [-10.562, -6.33, -0.026], [4.217, -6.36, -10.585]], "atoms, Å": [["N", -2.01, -17.08, -4.11], ["N", -2.14, -8.47, -8.48], ["N", 6.33, -14.92, -2.07], ["N", 8.48, -12.74, -2.09], ["N", 0.03, -16.94, -2.11], ["N", 2.22, -10.68, -6.33], ["N", 4.21, -8.49, -6.36], ["N", -4.24, -12.7, -6.36], ["N", 0.0, -14.83, -4.25], ["N", 2.02, -12.72, -4.18], ["N", 4.28, -10.54, -4.23], ["N", -4.31, -14.66, -4.24], ["N", 2.14, -14.91, -2.22], ["N", 4.16, -12.7, -2.21], ["N", 6.36, -10.59, -2.1], ["N", -2.1, -14.83, -2.12], ["N", -4.21, -8.37, -6.34], ["N", 4.24, -14.8, 0.01], ["N", 6.5, -12.7, 0.14], ["N", -2.08, -16.93, -0.01], ["N", -2.09, -10.55, -6.35], ["N", -0.11, -8.37, -6.35], ["N", 2.09, -6.38, -6.43], ["N", -6.42, -10.58, -6.36], ["N", -2.1, -12.82, -4.26], ["N", 0.04, -10.56, -4.25], ["N", 2.1, -8.51, -4.18], ["N", 4.33, -6.33, -4.22], ["N", -4.28, -10.52, -4.27], ["N", -0.09, -12.7, -2.22], ["N", 2.13, -10.61, -2.12], ["N", 4.24, -8.47, -2.13], ["N", -4.21, -12.67, -2.12], ["N", -0.05, -14.86, 0.0], ["N", 2.27, -12.63, 0.1], ["N", 4.24, -10.5, 0.01], ["N", -4.19, -14.81, -0.03], ["N", -4.3, -6.33, -4.28], ["N", 4.28, -12.65, 2.1], ["N", 6.38, -10.58, 2.07], ["N", -2.08, -14.8, 2.12], ["N", -2.1, -8.48, -4.25], ["N", 0.01, -6.36, -4.24], ["N", 2.12, -4.16, -4.21], ["N", -6.35, -8.46, -4.36], ["N", -2.08, -10.57, -2.02], ["N", 0.01, -8.49, -2.15], ["N", 2.12, -6.35, -2.1], ["N", -6.33, -10.58, -2.11], ["N", -2.08, -12.7, -0.02], ["N", 0.04, -10.57, 0.02], ["N", 2.14, -8.47, 0.01], ["N", 4.24, -6.47, -0.03], ["N", -4.2, -10.57, -0.01], ["N", 0.04, -12.71, 2.06], ["N", 2.14, -10.59, 2.09], ["N", 4.25, -8.48, 2.16], ["N", -4.2, -12.68, 2.11], ["N", -6.35, -6.26, -2.1], ["N", -4.12, -4.34, -2.12], ["N", 4.19, -10.61, 4.24], ["N", -4.2, -14.76, 4.23], ["N", -4.09, -8.47, -2.11], ["N", -2.1, -6.36, -2.02], ["N", 0.01, -4.31, -2.11], ["N", -8.39, -8.44, -2.09], ["N", -2.09, -8.47, 0.01], ["N", 0.04, -6.36, 0.01], ["N", 2.08, -4.28, -0.1], ["N", -6.25, -8.55, -0.09], ["N", -2.08, -10.58, 2.1], ["N", 0.03, -8.46, 2.13], ["N", 2.15, -6.33, 2.11], ["N", -6.28, -10.53, 2.22], ["N", -2.08, -12.69, 4.23], ["N", -0.06, -10.46, 4.23], ["N", 2.15, -8.48, 4.21], ["N", 4.22, -6.36, 4.17], ["N", 0.04, -16.94, -6.35], ["N", -6.33, -4.24, -0.02], ["N", 6.35, -16.93, -4.17], ["N", 8.57, -14.99, -4.22], ["N", 0.03, -19.07, -4.23], ["N", -4.23, -6.37, 0.0], ["N", -2.11, -4.24, 0.0], ["N", 0.0, -2.14, 0.03], ["N", -8.53, -6.33, -0.02], ["N", -4.22, -8.45, 2.11], ["N", -2.1, -6.34, 2.1], ["N", -0.01, -4.23, 2.09], ["N", -4.22, -14.71, -8.35], ["N", 2.11, -14.82, -6.35], ["N", 4.28, -12.7, -6.48], ["N", 6.34, -10.59, -6.42], ["N", -2.1, -14.74, -6.42], ["N", 2.15, -16.94, -4.24], ["N", 4.28, -14.85, -4.22], ["N", 6.3, -12.58, -4.14], ["N", -2.11, -12.69, -8.37], ["N", -0.02, -10.6, -8.58], ["N", 2.11, -8.48, -8.51], ["N", 4.22, -6.37, -8.46], ["N", -4.21, -10.59, -8.61], ["N", 0.02, -12.69, -6.37], ["Ti", 6.38, -12.71, -6.28], ["Ti", 2.16, -19.03, -4.3], ["Ti", 4.24, -16.97, -4.28], ["Ti", -0.03, -12.7, -8.47], ["Ti", 2.05, -10.59, -8.4], ["Ti", 4.3, -8.5, -8.47], ["Ti", -0.02, -14.87, -6.36], ["Ti", 2.19, -12.75, -6.34], ["Ti", 4.28, -10.64, -6.31], ["Ti", 0.09, -16.95, -4.21], ["Ti", 2.14, -14.81, -4.28], ["Ti", 0.05, -19.08, -2.12], ["Ti", 2.15, -17.03, -2.1], ["Ti", 4.23, -14.77, -2.1], ["Ti", -4.18, -12.62, -8.46], ["Ti", -2.1, -10.61, -8.5], ["Ti", -0.05, -8.54, -8.4], ["Ti", 2.04, -6.34, -8.54], ["Ti", -4.16, -14.84, -6.25], ["Ti", -2.12, -12.62, -6.33], ["Ti", 4.2, -6.35, -6.32], ["Ti", -0.06, -12.65, -4.3], ["Ti", 2.17, -10.64, -4.24], ["Ti", 4.14, -8.4, -4.27], ["Ti", -2.1, -16.96, -2.06], ["Ti", 0.05, -14.79, -2.12], ["Ti", 4.25, -10.61, -2.09], ["Ti", 0.09, -16.97, -0.02], ["Ti", 6.33, -10.64, 0.01], ["Ti", -2.17, -8.5, -6.32], ["Ti", -0.03, -6.26, -6.35], ["Ti", 2.13, -4.27, -6.27], ["Ti", -4.14, -12.57, -4.25], ["Ti", 0.04, -8.47, -4.3], ["Ti", -4.2, -14.81, -2.19], ["Ti", -2.13, -12.66, -2.18], ["Ti", 0.03, -10.59, -2.09], ["Ti", 2.11, -8.47, -2.06], ["Ti", 4.23, -6.37, -2.13], ["Ti", -2.12, -14.79, 0.03], ["Ti", 2.13, -10.53, -0.01], ["Ti", 4.28, -8.47, 0.01], ["Ti", -2.09, -16.86, 2.09], ["Ti", 0.01, -14.84, 2.14], ["Ti", 2.16, -12.71, 2.24], ["Ti", 4.27, -10.58, 2.13], ["Ti", -6.36, -10.59, -4.24], ["Ti", -4.26, -8.44, -4.2], ["Ti", 0.01, -4.23, -4.14], ["Ti", -4.19, -10.53, -2.13], ["Ti", -2.06, -8.46, -2.14], ["Ti", 0.02, -6.42, -2.12], ["Ti", 2.07, -4.19, -2.16], ["Ti", -4.25, -12.65, -0.01], ["Ti", -2.06, -10.59, 0.02], ["Ti", 0.01, -8.46, 0.02], ["Ti", 2.17, -6.4, -0.01], ["Ti", -4.18, -14.79, 2.13], ["Ti", -2.1, -12.72, 2.15], ["Ti", 0.03, -10.6, 2.16], ["Ti", 2.13, -8.48, 2.08], ["Ti", 4.25, -6.33, 2.06], ["Ti", -2.08, -14.85, 4.19], ["Ti", 4.25, -8.49, 4.31], ["Ti", -4.24, -6.44, -2.12], ["Ti", -2.03, -4.27, -2.15], ["Ti", -4.17, -8.47, 0.0], ["Ti", -2.08, -6.35, -0.01], ["Ti", -0.03, -4.25, -0.06], ["Ti", -4.17, -10.56, 2.09], ["Ti", -2.07, -8.46, 2.14], ["Ti", 0.06, -6.33, 2.1], ["Ti", -4.29, -12.65, 4.25], ["Ti", -2.12, -10.54, 4.2], ["Ti", 0.04, -8.38, 4.24], ["Ti", -4.22, -4.25, -0.09], ["Ti", -2.15, -2.19, -0.02], ["Ti", -10.51, -6.36, -0.04], ["Ti", -6.38, -8.42, 2.02], ["Mo", 6.47, -14.72, -4.22], ["Mo", 8.44, -12.91, -4.29], ["Mo", -2.1, -16.86, -6.19], ["Mo", 4.12, -12.7, -4.39], ["Mo", 6.45, -10.43, -4.25], ["Mo", 6.31, -12.78, -1.99], ["Mo", 0.12, -10.49, -6.44], ["Mo", 2.01, -8.57, -6.35], ["Mo", -2.19, -14.97, -4.29], ["Mo", 1.99, -12.8, -1.99], ["Mo", 2.04, -14.69, -0.12], ["Mo", 4.44, -12.61, -0.09], ["Mo", -4.32, -10.54, -6.48], ["Mo", -2.14, -10.67, -4.13], ["Mo", 2.19, -6.32, -4.26], ["Mo", 0.12, -12.72, -0.11], ["Mo", -2.17, -6.29, -4.11], ["Mo", 0.15, -12.56, 4.2], ["Mo", 2.03, -10.7, 4.24], ["Mo", -6.19, -8.43, -2.27], ["Mo", -0.02, -2.14, -2.15], ["Mo", -6.36, -10.73, 0.09], ["Mo", 2.16, -4.12, 1.97], ["Mo", -8.38, -8.48, 0.11], ["Mo", -6.44, -6.41, 0.1]]}, "run_times": ["relaxations with the learned potential PET-MAD, and not DFT, 4 runs (208 atoms): 31 to 67 s each on 4 vCPUs (AMD EPYC).", "PBEsol relaxation, in VASP, 6 runs (208 atoms): 1,105 to 9,150 s each on 32 vCPUs (AMD EPYC).", "r²SCAN single point with optical matrix elements, in VASP, 6 runs (208 atoms): 2,061 to 3,177 s each on 32 vCPUs (AMD EPYC).", "PBEsol single point with optical matrix elements, in VASP, 6 runs (208 atoms): 1,605 to 3,064 s each on 32 vCPUs (AMD EPYC, Intel Xeon).", "LDA single point with optical matrix elements, in VASP, 6 runs (208 atoms): 1,316 to 4,305 s each on 32 vCPUs (AMD EPYC)."]}